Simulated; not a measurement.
{"material": "amorphous Ti₀.₈Nb₀.₂O₂.₁ on GaN", "family": "amorphous insulators on GaN and silicon carbide", "design": {"channel": "GaN", "host": "Ti", "guest": "Nb", "share": 0.2, "nitrogen": 0}, "what": "one periodic stack of amorphous Ti₀.₈Nb₀.₂O₂.₁ and GaN(0001), with two interfaces", "formula": "Ga120Nb6Ti24H18N120O72", "method": "Quenched from the melt with the learned potential PET-MAD, and partly relaxed in r²SCAN with the channel's inner planes held. The barriers use this stack's line-up, HSE06 edges for the channel, and dielectric-dependent PBE0 edges for the vibrating glass. The channel is two mirrored halves, whose backs are capped with hydrogen and face each other across a gap.", "check_against_measurements": {"summary": "Barriers for holes were compared with 18 photoemission values from three groups, mostly of simple oxides on GaN. A change of insulator within one group's values was 0.63 eV off, against 1.03 eV for predicting no change, but among the metal oxides alone it was hardly better than predicting no change. Barriers for electrons failed the same check (1.6 eV off, no better than no change), and oxynitrides, the interface's own dipole and the other properties are unchecked.", "properties": {"barrier for holes": {"bar": "missed, with an error in a change of 0.63 eV, where 0.5 was allowed and predicting no change gives 1.03", "least_change_taken_as_resolved": "0.65 eV"}}, "failed": {"barrier for electrons": "an error in a change of 1.63 eV, against a bar of 0.50 and 1.60 for predicting no change"}}, "known_limit": "Against 12 measured cases on GaN and SiC, ten of this method's conduction edges were within about 0.8 eV, as often high as low. MgO's was about 3 eV too low, and that of an oxide of Al and Ti 1.5 eV too high. So a change in the barrier for electrons between insulators was no better than predicting none.", "caveats": ["By our own rule, a cell is partly crystallised if its cations' strongest Bragg peak is over half a perfect crystal's. Glassy ones have 0.15 to 0.4 of it, and some lie between.", "The hybrid's gaps of these glasses can miss those of real films by about 2 eV either way. Silica's is 9.9 eV against a measured 8.9 (Afanas'ev and Stesmans, 2000), and MgO's barriers on GaN are 2.3 eV for holes and 0.1 for electrons, against a measured 1.2 and 2.8 (Supardan and colleagues, 2019)."], "against_photoemission": "This very pair wasn't compared. In the check's TiO₂ on GaN, the insulator's conduction edge over the channel's valence edge is 0.53 eV above one group's measured value, and the barrier for holes is 0.34 eV above one group's measured value. This design may miss by another amount.", "quench_ps": 13.8, "partly_crystallised": false, "strongest_bragg_peak_of_the_cations": 0.394, "barriers_ev": {"electrons": 0.744, "holes": 0.777}, "r2scan_gap_at_one_k_point_ev": 2.39, "largest_force_left_ev_angstrom": 0.071, "structure_from_learned_potential": {"lattice_angstrom": [[9.567, 5.524, 0.0], [-9.567, 5.524, 0.0], [0.0, 0.0, 43.953]], "sites_fractional": [["Ga", 0.9971, 0.5003, 0.637], ["Ga", 0.163, 0.8363, 0.6387], ["Ga", 0.9962, 0.0012, 0.638], ["Ga", 0.1632, 0.3357, 0.6386], ["Ga", 0.3323, 0.6693, 0.6376], ["Ga", 0.3262, 0.1641, 0.6381], ["Ga", 0.4972, 0.5021, 0.6389], ["Ga", 0.6656, 0.8334, 0.6382], ["Ga", 0.4917, 0.997, 0.6382], ["Ga", 0.666, 0.3331, 0.638], ["Ga", 0.832, 0.6653, 0.6371], ["Ga", 0.8321, 0.1694, 0.6388], ["N", 0.1651, 0.6698, 0.6239], ["N", 0.328, 0.0002, 0.6227], ["N", 0.162, 0.1693, 0.6235], ["N", 0.3307, 0.5007, 0.6237], ["N", 0.4997, 0.8341, 0.6237], ["N", 0.4967, 0.3332, 0.6256], ["N", 0.6653, 0.6661, 0.6237], ["N", 0.8297, 0.0016, 0.6241], ["N", 0.6614, 0.1627, 0.6244], ["N", 0.8308, 0.499, 0.6226], ["N", 0.9971, 0.8352, 0.6234], ["N", 0.9972, 0.3343, 0.6229], ["Ga", 0.1666, 0.6674, 0.5794], ["Ga", 0.3325, 0.9998, 0.579], ["Ga", 0.166, 0.1672, 0.5794], ["Ga", 0.3328, 0.4998, 0.5794], ["Ga", 0.5002, 0.8336, 0.5793], ["Ga", 0.4995, 0.3333, 0.58], ["Ga", 0.6665, 0.6666, 0.5794], ["Ga", 0.8329, 0.0004, 0.5796], ["Ga", 0.6661, 0.1657, 0.5797], ["Ga", 0.8332, 0.4998, 0.5788], ["Ga", 0.0001, 0.8338, 0.5792], ["Ga", 0.9998, 0.3333, 0.5791], ["N", 0.0, 0.5, 0.5647], ["N", 0.1667, 0.8333, 0.5647], ["N", 0.0, 0.0, 0.5647], ["N", 0.1667, 0.3333, 0.5647], ["N", 0.3333, 0.6667, 0.5647], ["N", 0.3333, 0.1667, 0.5647], ["N", 0.5, 0.5, 0.5647], ["N", 0.6667, 0.8333, 0.5647], ["N", 0.5, 0.0, 0.5647], ["N", 0.6667, 0.3333, 0.5647], ["N", 0.8333, 0.6667, 0.5647], ["N", 0.8333, 0.1667, 0.5647], ["Ga", 0.0, 0.5, 0.5202], ["Ga", 0.1667, 0.8333, 0.5202], ["Ga", 0.0, 0.0, 0.5202], ["Ga", 0.1667, 0.3333, 0.5202], ["Ga", 0.3333, 0.6667, 0.5202], ["Ga", 0.3333, 0.1667, 0.5202], ["Ga", 0.5, 0.5, 0.5202], ["Ga", 0.6667, 0.8333, 0.5202], ["Ga", 0.5, 0.0, 0.5202], ["Ga", 0.6667, 0.3333, 0.5202], ["Ga", 0.8333, 0.6667, 0.5202], ["Ga", 0.8333, 0.1667, 0.5202], ["N", 0.1667, 0.6667, 0.5056], ["N", 0.3333, 1.0, 0.5056], ["N", 0.1667, 0.1667, 0.5056], ["N", 0.3333, 0.5, 0.5056], ["N", 0.5, 0.8333, 0.5056], ["N", 0.5, 0.3333, 0.5056], ["N", 0.6667, 0.6667, 0.5056], ["N", 0.8333, 1.0, 0.5056], ["N", 0.6667, 0.1667, 0.5056], ["N", 0.8333, 0.5, 0.5056], ["N", 0.0, 0.8333, 0.5056], ["N", 1.0, 0.3333, 0.5056], ["Ga", 0.1667, 0.6667, 0.4611], ["Ga", 0.3333, 1.0, 0.4611], ["Ga", 0.1667, 0.1667, 0.4611], ["Ga", 0.3333, 0.5, 0.4611], ["Ga", 0.5, 0.8333, 0.4611], ["Ga", 0.5, 0.3333, 0.4611], ["Ga", 0.6667, 0.6667, 0.4611], ["Ga", 0.8333, 1.0, 0.4611], ["Ga", 0.6667, 0.1667, 0.4611], ["Ga", 0.8333, 0.5, 0.4611], ["Ga", 0.0, 0.8333, 0.4611], ["Ga", 1.0, 0.3333, 0.4611], ["N", 0.0, 0.5, 0.4465], ["N", 0.1667, 0.8333, 0.4465], ["N", 0.0, 0.0, 0.4465], ["N", 0.1667, 0.3333, 0.4465], ["N", 0.3333, 0.6667, 0.4465], ["N", 0.3333, 0.1667, 0.4465], ["N", 0.5, 0.5, 0.4465], ["N", 0.6667, 0.8333, 0.4465], ["N", 0.5, 0.0, 0.4465], ["N", 0.6667, 0.3333, 0.4465], ["N", 0.8333, 0.6667, 0.4465], ["N", 0.8333, 0.1667, 0.4465], ["Ga", 0.0, 0.5, 0.402], ["Ga", 0.1667, 0.8333, 0.402], ["Ga", 0.0, 0.0, 0.402], ["Ga", 0.1667, 0.3333, 0.402], ["Ga", 0.3333, 0.6667, 0.402], ["Ga", 0.3333, 0.1667, 0.402], ["Ga", 0.5, 0.5, 0.402], ["Ga", 0.6667, 0.8333, 0.402], ["Ga", 0.5, 0.0, 0.402], ["Ga", 0.6667, 0.3333, 0.402], ["Ga", 0.8333, 0.6667, 0.402], ["Ga", 0.8333, 0.1667, 0.402], ["N", 0.1667, 0.6667, 0.3874], ["N", 0.3333, 1.0, 0.3874], ["N", 0.1667, 0.1667, 0.3874], ["N", 0.3333, 0.5, 0.3874], ["N", 0.5, 0.8333, 0.3874], ["N", 0.5, 0.3333, 0.3874], ["N", 0.6667, 0.6667, 0.3874], ["N", 0.8333, 1.0, 0.3874], ["N", 0.6667, 0.1667, 0.3874], ["N", 0.8333, 0.5, 0.3874], ["N", 0.0, 0.8333, 0.3874], ["N", 1.0, 0.3333, 0.3874], ["H", 0.3333, 1.0, 0.3642], ["H", 0.1667, 0.1667, 0.3642], ["H", 0.3333, 0.5, 0.3642], ["H", 0.5, 0.8333, 0.3642], ["H", 0.6667, 0.6667, 0.3642], ["H", 0.6667, 0.1667, 0.3642], ["H", 0.8333, 0.5, 0.3642], ["H", 0.0, 0.8333, 0.3642], ["H", 1.0, 0.3333, 0.3642], ["Ga", 0.0006, 0.4993, 0.0025], ["Ga", 0.1695, 0.8319, 0.9979], ["Ga", 0.0029, 0.0002, 0.9994], ["Ga", 0.1662, 0.332, 0.9998], ["Ga", 0.3324, 0.6639, 0.0007], ["Ga", 0.336, 0.1697, 0.9988], ["Ga", 0.5, 0.4998, 0.9984], ["Ga", 0.6682, 0.831, 0.0018], ["Ga", 0.4994, 0.9969, 0.9997], ["Ga", 0.6677, 0.3327, 0.0006], ["Ga", 0.8357, 0.6652, 0.0015], ["Ga", 0.8324, 0.1651, 0.001], ["N", 0.1672, 0.6666, 0.0152], ["N", 0.3346, 0.0018, 0.0132], ["N", 0.1695, 0.1664, 0.0148], ["N", 0.3342, 0.4982, 0.0141], ["N", 0.501, 0.8312, 0.0151], ["N", 0.501, 0.3345, 0.014], ["N", 0.6676, 0.6646, 0.0145], ["N", 0.8356, 0.9986, 0.0147], ["N", 0.6645, 0.1648, 0.0147], ["N", 0.832, 0.4987, 0.016], ["N", 0.0032, 0.8325, 0.0135], ["N", 0.9991, 0.3306, 0.0147], ["Ga", 0.167, 0.6674, 0.0592], ["Ga", 0.3334, 0.0005, 0.0582], ["Ga", 0.1675, 0.1667, 0.0588], ["Ga", 0.3337, 0.4996, 0.0587], ["Ga", 0.5, 0.8332, 0.0593], ["Ga", 0.4998, 0.3334, 0.0586], ["Ga", 0.6664, 0.6658, 0.0591], ["Ga", 0.8343, 0.9999, 0.0591], ["Ga", 0.6661, 0.1664, 0.0591], ["Ga", 0.8328, 0.4997, 0.0598], ["Ga", 0.0012, 0.8336, 0.0585], ["Ga", 0.0002, 0.3327, 0.0592], ["N", 0.0, 0.5, 0.0737], ["N", 0.1667, 0.8333, 0.0737], ["N", 0.0, 0.0, 0.0737], ["N", 0.1667, 0.3333, 0.0737], ["N", 0.3333, 0.6667, 0.0737], ["N", 0.3333, 0.1667, 0.0737], ["N", 0.5, 0.5, 0.0737], ["N", 0.6667, 0.8333, 0.0737], ["N", 0.5, 0.0, 0.0737], ["N", 0.6667, 0.3333, 0.0737], ["N", 0.8333, 0.6667, 0.0737], ["N", 0.8333, 0.1667, 0.0737], ["Ga", 0.0, 0.5, 0.1182], ["Ga", 0.1667, 0.8333, 0.1182], ["Ga", 0.0, 0.0, 0.1182], ["Ga", 0.1667, 0.3333, 0.1182], ["Ga", 0.3333, 0.6667, 0.1182], ["Ga", 0.3333, 0.1667, 0.1182], ["Ga", 0.5, 0.5, 0.1182], ["Ga", 0.6667, 0.8333, 0.1182], ["Ga", 0.5, 0.0, 0.1182], ["Ga", 0.6667, 0.3333, 0.1182], ["Ga", 0.8333, 0.6667, 0.1182], ["Ga", 0.8333, 0.1667, 0.1182], ["N", 0.1667, 0.6667, 0.1327], ["N", 0.3333, 1.0, 0.1327], ["N", 0.1667, 0.1667, 0.1327], ["N", 0.3333, 0.5, 0.1327], ["N", 0.5, 0.8333, 0.1327], ["N", 0.5, 0.3333, 0.1327], ["N", 0.6667, 0.6667, 0.1327], ["N", 0.8333, 1.0, 0.1327], ["N", 0.6667, 0.1667, 0.1327], ["N", 0.8333, 0.5, 0.1327], ["N", 0.0, 0.8333, 0.1327], ["N", 1.0, 0.3333, 0.1327], ["Ga", 0.1667, 0.6667, 0.1773], ["Ga", 0.3333, 1.0, 0.1773], ["Ga", 0.1667, 0.1667, 0.1773], ["Ga", 0.3333, 0.5, 0.1773], ["Ga", 0.5, 0.8333, 0.1773], ["Ga", 0.5, 0.3333, 0.1773], ["Ga", 0.6667, 0.6667, 0.1773], ["Ga", 0.8333, 1.0, 0.1773], ["Ga", 0.6667, 0.1667, 0.1773], ["Ga", 0.8333, 0.5, 0.1773], ["Ga", 0.0, 0.8333, 0.1773], ["Ga", 1.0, 0.3333, 0.1773], ["N", 0.0, 0.5, 0.1918], ["N", 0.1667, 0.8333, 0.1918], ["N", 0.0, 0.0, 0.1918], ["N", 0.1667, 0.3333, 0.1918], ["N", 0.3333, 0.6667, 0.1918], ["N", 0.3333, 0.1667, 0.1918], ["N", 0.5, 0.5, 0.1918], ["N", 0.6667, 0.8333, 0.1918], ["N", 0.5, 0.0, 0.1918], ["N", 0.6667, 0.3333, 0.1918], ["N", 0.8333, 0.6667, 0.1918], ["N", 0.8333, 0.1667, 0.1918], ["Ga", 0.0, 0.5, 0.2364], ["Ga", 0.1667, 0.8333, 0.2364], ["Ga", 0.0, 0.0, 0.2364], ["Ga", 0.1667, 0.3333, 0.2364], ["Ga", 0.3333, 0.6667, 0.2364], ["Ga", 0.3333, 0.1667, 0.2364], ["Ga", 0.5, 0.5, 0.2364], ["Ga", 0.6667, 0.8333, 0.2364], ["Ga", 0.5, 0.0, 0.2364], ["Ga", 0.6667, 0.3333, 0.2364], ["Ga", 0.8333, 0.6667, 0.2364], ["Ga", 0.8333, 0.1667, 0.2364], ["N", 0.1667, 0.6667, 0.2509], ["N", 0.3333, 1.0, 0.2509], ["N", 0.1667, 0.1667, 0.2509], ["N", 0.3333, 0.5, 0.2509], ["N", 0.5, 0.8333, 0.2509], ["N", 0.5, 0.3333, 0.2509], ["N", 0.6667, 0.6667, 0.2509], ["N", 0.8333, 1.0, 0.2509], ["N", 0.6667, 0.1667, 0.2509], ["N", 0.8333, 0.5, 0.2509], ["N", 0.0, 0.8333, 0.2509], ["N", 1.0, 0.3333, 0.2509], ["H", 0.3333, 1.0, 0.2741], ["H", 0.1667, 0.1667, 0.2741], ["H", 0.3333, 0.5, 0.2741], ["H", 0.5, 0.8333, 0.2741], ["H", 0.6667, 0.6667, 0.2741], ["H", 0.6667, 0.1667, 0.2741], ["H", 0.8333, 0.5, 0.2741], ["H", 0.0, 0.8333, 0.2741], ["H", 1.0, 0.3333, 0.2741], ["O", 0.6012, 0.8178, 0.8576], ["Ti", 0.5997, 0.0361, 0.7528], ["Ti", 0.6807, 0.6425, 0.9346], ["O", 0.0476, 0.7955, 0.8426], ["Ti", 0.1467, 0.0177, 0.7044], ["Nb", 0.4366, 0.1518, 0.8715], ["O", 0.9128, 0.9512, 0.8454], ["Ti", 0.3135, 0.0492, 0.7723], ["O", 0.3297, 0.9487, 0.8831], ["O", 0.0514, 0.0288, 0.7978], ["O", 0.6381, 0.6339, 0.8236], ["Ti", 0.3209, 0.8537, 0.7073], ["O", 0.7468, 0.7667, 0.902], ["O", 0.7866, 0.1252, 0.9602], ["O", 0.5224, 0.5157, 0.9562], ["O", 0.6428, 0.7152, 0.7326], ["O", 0.4932, 0.8475, 0.9098], ["O", 0.476, 0.6604, 0.7903], ["O", 0.489, 0.081, 0.7756], ["O", 0.6991, 0.3313, 0.6787], ["Ti", 0.7745, 0.8994, 0.8748], ["O", 0.661, 0.8173, 0.6806], ["O", 0.8009, 0.8347, 0.784], ["O", 0.0026, 0.5036, 0.6794], ["O", 0.9623, 0.8248, 0.7241], ["O", 0.1483, 0.349, 0.6804], ["O", 0.3339, 0.6725, 0.6802], ["O", 0.2636, 0.1081, 0.8515], ["O", 0.1582, 0.3138, 0.9584], ["Nb", 0.6645, 0.9724, 0.9378], ["O", 0.0189, 0.3546, 0.726], ["O", 0.8661, 0.5008, 0.7296], ["Nb", 0.0721, 0.5265, 0.8785], ["O", 0.5775, 0.2742, 0.845], ["O", 0.2241, 0.6841, 0.8984], ["O", 0.8429, 0.0181, 0.725], ["O", 0.86, 0.1983, 0.6806], ["O", 0.693, 0.9928, 0.7788], ["Ti", 0.4854, 0.6443, 0.8359], ["O", 0.2212, 0.6874, 0.7835], ["Ti", 0.8195, 0.3289, 0.7041], ["O", 0.7676, 0.026, 0.901], ["O", 0.2191, 0.4218, 0.7827], ["O", 0.1405, 0.8329, 0.6814], ["O", 0.1352, 0.401, 0.8818], ["O", 0.9288, 0.5204, 0.9035], ["O", 0.4042, 0.2961, 0.8935], ["O", 0.7734, 0.3263, 0.797], ["O", 0.8286, 0.6521, 0.9579], ["O", 0.1276, 0.1503, 0.7261], ["Ti", 0.1047, 0.715, 0.8103], ["O", 0.267, 0.975, 0.7318], ["O", 0.3295, 0.5649, 0.7294], ["Ti", 0.3148, 0.7881, 0.936], ["O", 0.2748, 0.1258, 0.6782], ["O", 0.4914, 0.5309, 0.6804], ["Ti", 0.8078, 0.4751, 0.7709], ["O", 0.9815, 0.9984, 0.6803], ["Ti", 0.8389, 0.4948, 0.9392], ["Ti", 0.8074, 0.8562, 0.7116], ["O", 0.9689, 0.4942, 0.9618], ["Nb", 0.7314, 0.234, 0.8349], ["O", 0.0293, 0.0169, 0.9582], ["Nb", 0.8602, 0.0202, 0.8013], ["Ti", 0.2356, 0.3126, 0.8699], ["O", 0.4967, 0.9616, 0.9577], ["Ti", 0.6527, 0.6648, 0.7829], ["O", 0.0834, 0.5802, 0.8386], ["O", 0.7088, 0.2011, 0.7323], ["Ti", 0.3065, 0.5969, 0.7707], ["O", 0.6751, 0.8258, 0.9581], ["O", 0.3883, 0.4891, 0.8571], ["O", 0.2022, 0.8308, 0.9569], ["O", 0.1552, 0.6708, 0.7202], ["O", 0.5517, 0.0476, 0.8538], ["O", 0.6703, 0.4941, 0.9146], ["O", 0.1361, 0.1759, 0.8998], ["Ti", 0.0035, 0.1942, 0.7084], ["O", 0.6709, 0.5144, 0.7706], ["Ti", 0.162, 0.1725, 0.9402], ["Ti", 0.1612, 0.238, 0.7917], ["O", 0.3605, 0.7294, 0.8403], ["Ti", 0.4973, 0.6625, 0.7032], ["Ti", 0.0971, 0.9683, 0.8337], ["Ti", 0.978, 0.6806, 0.7059], ["O", 0.6715, 0.3453, 0.9582], ["O", 0.8491, 0.6582, 0.6785], ["O", 0.8645, 0.3471, 0.8597], ["O", 0.324, 0.6651, 0.9592], ["O", 0.9467, 0.6281, 0.7881], ["O", 0.5403, 0.1871, 0.9103], ["Nb", 0.4343, 0.8651, 0.8697], ["O", 0.3059, 0.2056, 0.7792], ["O", 0.7933, 0.0968, 0.8319], ["O", 0.2108, 0.9207, 0.8016], ["O", 0.3468, 0.2038, 0.9555], ["Ti", 0.5128, 0.3157, 0.9288], ["O", 0.973, 0.1841, 0.7804], ["Ti", 0.1568, 0.5125, 0.7038], ["O", 0.4321, 0.9603, 0.6779], ["O", 0.4625, 0.8723, 0.7328], ["O", 0.1578, 0.2566, 0.8328]]}, "structure_after_r2scan": {"lattice_angstrom": [[9.567, 5.524, 0.0], [-9.567, 5.524, 0.0], [0.0, 0.0, 43.953]], "sites_fractional": [["Ga", 0.9982, 0.4988, 0.6375], ["Ga", 0.164, 0.8351, 0.6388], ["Ga", 0.9977, 0.0001, 0.6381], ["Ga", 0.1645, 0.3351, 0.6386], ["Ga", 0.3341, 0.6691, 0.6383], ["Ga", 0.328, 0.1634, 0.6381], ["Ga", 0.4985, 0.5014, 0.639], ["Ga", 0.6668, 0.8324, 0.6386], ["Ga", 0.4932, 0.9965, 0.6382], ["Ga", 0.6674, 0.3321, 0.6385], ["Ga", 0.8334, 0.6645, 0.6377], ["Ga", 0.8332, 0.1684, 0.6392], ["N", 0.1663, 0.6686, 0.6244], ["N", 0.3291, 0.9991, 0.6229], ["N", 0.1636, 0.1685, 0.6238], ["N", 0.3321, 0.5009, 0.624], ["N", 0.5012, 0.8333, 0.6239], ["N", 0.4984, 0.3328, 0.6258], ["N", 0.6667, 0.6655, 0.624], ["N", 0.8311, 0.0006, 0.6244], ["N", 0.6632, 0.1624, 0.6245], ["N", 0.8322, 0.4983, 0.623], ["N", 0.9982, 0.8342, 0.6235], ["N", 0.9982, 0.3332, 0.6231], ["Ga", 0.1668, 0.6672, 0.5797], ["Ga", 0.3326, 0.9996, 0.5791], ["Ga", 0.1661, 0.1671, 0.5795], ["Ga", 0.3329, 0.5, 0.5796], ["Ga", 0.5004, 0.8334, 0.5795], ["Ga", 0.4999, 0.3334, 0.5801], ["Ga", 0.6668, 0.6666, 0.5795], ["Ga", 0.833, 0.0003, 0.5797], ["Ga", 0.6664, 0.1658, 0.5798], ["Ga", 0.8334, 0.4998, 0.5791], ["Ga", 0.0001, 0.8336, 0.5793], ["Ga", 0.9998, 0.3332, 0.5792], ["N", 0.0, 0.5, 0.5647], ["N", 0.1667, 0.8333, 0.5647], ["N", 0.0, 0.0, 0.5647], ["N", 0.1667, 0.3333, 0.5647], ["N", 0.3333, 0.6667, 0.5647], ["N", 0.3333, 0.1667, 0.5647], ["N", 0.5, 0.5, 0.5647], ["N", 0.6667, 0.8333, 0.5647], ["N", 0.5, 0.0, 0.5647], ["N", 0.6667, 0.3333, 0.5647], ["N", 0.8333, 0.6667, 0.5647], ["N", 0.8333, 0.1667, 0.5647], ["Ga", 0.0, 0.5, 0.5202], ["Ga", 0.1667, 0.8333, 0.5202], ["Ga", 0.0, 0.0, 0.5202], ["Ga", 0.1667, 0.3333, 0.5202], ["Ga", 0.3333, 0.6667, 0.5202], ["Ga", 0.3333, 0.1667, 0.5202], ["Ga", 0.5, 0.5, 0.5202], ["Ga", 0.6667, 0.8333, 0.5202], ["Ga", 0.5, 0.0, 0.5202], ["Ga", 0.6667, 0.3333, 0.5202], ["Ga", 0.8333, 0.6667, 0.5202], ["Ga", 0.8333, 0.1667, 0.5202], ["N", 0.1667, 0.6667, 0.5056], ["N", 0.3333, 1.0, 0.5056], ["N", 0.1667, 0.1667, 0.5056], ["N", 0.3333, 0.5, 0.5056], ["N", 0.5, 0.8333, 0.5056], ["N", 0.5, 0.3333, 0.5056], ["N", 0.6667, 0.6667, 0.5056], ["N", 0.8333, 1.0, 0.5056], ["N", 0.6667, 0.1667, 0.5056], ["N", 0.8333, 0.5, 0.5056], ["N", 0.0, 0.8333, 0.5056], ["N", 1.0, 0.3333, 0.5056], ["Ga", 0.1667, 0.6667, 0.4611], ["Ga", 0.3333, 1.0, 0.4611], ["Ga", 0.1667, 0.1667, 0.4611], ["Ga", 0.3333, 0.5, 0.4611], ["Ga", 0.5, 0.8333, 0.4611], ["Ga", 0.5, 0.3333, 0.4611], ["Ga", 0.6667, 0.6667, 0.4611], ["Ga", 0.8333, 1.0, 0.4611], ["Ga", 0.6667, 0.1667, 0.4611], ["Ga", 0.8333, 0.5, 0.4611], ["Ga", 0.0, 0.8333, 0.4611], ["Ga", 1.0, 0.3333, 0.4611], ["N", 0.0, 0.5, 0.4465], ["N", 0.1667, 0.8333, 0.4465], ["N", 0.0, 0.0, 0.4465], ["N", 0.1667, 0.3333, 0.4465], ["N", 0.3333, 0.6667, 0.4465], ["N", 0.3333, 0.1667, 0.4465], ["N", 0.5, 0.5, 0.4465], ["N", 0.6667, 0.8333, 0.4465], ["N", 0.5, 0.0, 0.4465], ["N", 0.6667, 0.3333, 0.4465], ["N", 0.8333, 0.6667, 0.4465], ["N", 0.8333, 0.1667, 0.4465], ["Ga", 0.0, 0.5, 0.402], ["Ga", 0.1667, 0.8333, 0.402], ["Ga", 0.0, 0.0, 0.402], ["Ga", 0.1667, 0.3333, 0.402], ["Ga", 0.3333, 0.6667, 0.402], ["Ga", 0.3333, 0.1667, 0.402], ["Ga", 0.5, 0.5, 0.402], ["Ga", 0.6667, 0.8333, 0.402], ["Ga", 0.5, 0.0, 0.402], ["Ga", 0.6667, 0.3333, 0.402], ["Ga", 0.8333, 0.6667, 0.402], ["Ga", 0.8333, 0.1667, 0.402], ["N", 0.1667, 0.6667, 0.3874], ["N", 0.3333, 1.0, 0.3874], ["N", 0.1667, 0.1667, 0.3874], ["N", 0.3333, 0.5, 0.3874], ["N", 0.5, 0.8333, 0.3874], ["N", 0.5, 0.3333, 0.3874], ["N", 0.6667, 0.6667, 0.3874], ["N", 0.8333, 1.0, 0.3874], ["N", 0.6667, 0.1667, 0.3874], ["N", 0.8333, 0.5, 0.3874], ["N", 0.0, 0.8333, 0.3874], ["N", 1.0, 0.3333, 0.3874], ["H", 0.3333, 1.0, 0.3642], ["H", 0.1667, 0.1667, 0.3642], ["H", 0.3333, 0.5, 0.3642], ["H", 0.5, 0.8333, 0.3642], ["H", 0.6667, 0.6667, 0.3642], ["H", 0.6667, 0.1667, 0.3642], ["H", 0.8333, 0.5, 0.3642], ["H", 0.0, 0.8333, 0.3642], ["H", 1.0, 0.3333, 0.3642], ["Ga", 0.0008, 0.5009, 0.0018], ["Ga", 0.1707, 0.8337, 0.998], ["Ga", 0.0041, 0.0012, 0.9999], ["Ga", 0.1668, 0.333, 0.9995], ["Ga", 0.3328, 0.666, 0.9999], ["Ga", 0.3376, 0.1717, 0.9989], ["Ga", 0.5015, 0.5013, 0.9983], ["Ga", 0.6688, 0.8316, 0.0023], ["Ga", 0.5015, 0.9984, 0.9986], ["Ga", 0.6691, 0.3357, 0.0004], ["Ga", 0.8364, 0.6671, 0.0013], ["Ga", 0.8325, 0.1642, 0.0007], ["N", 0.1679, 0.6677, 0.015], ["N", 0.337, 0.0034, 0.0129], ["N", 0.1708, 0.1681, 0.0149], ["N", 0.3351, 0.5001, 0.0136], ["N", 0.5014, 0.833, 0.0147], ["N", 0.5024, 0.3363, 0.0141], ["N", 0.6684, 0.665, 0.0148], ["N", 0.8367, 0.9992, 0.0151], ["N", 0.6656, 0.1666, 0.0141], ["N", 0.8335, 0.5009, 0.0159], ["N", 0.0043, 0.8334, 0.0137], ["N", 0.9993, 0.3317, 0.0142], ["Ga", 0.1671, 0.6675, 0.059], ["Ga", 0.3339, 0.0008, 0.058], ["Ga", 0.1676, 0.1671, 0.0588], ["Ga", 0.3338, 0.5, 0.0584], ["Ga", 0.4997, 0.8334, 0.059], ["Ga", 0.5, 0.3338, 0.0586], ["Ga", 0.6665, 0.6657, 0.0592], ["Ga", 0.8344, 0.0001, 0.0593], ["Ga", 0.6659, 0.1664, 0.0587], ["Ga", 0.833, 0.5, 0.0596], ["Ga", 0.0012, 0.8336, 0.0586], ["Ga", 0.0002, 0.333, 0.0589], ["N", 0.0, 0.5, 0.0737], ["N", 0.1667, 0.8333, 0.0737], ["N", 0.0, 0.0, 0.0737], ["N", 0.1667, 0.3333, 0.0737], ["N", 0.3333, 0.6667, 0.0737], ["N", 0.3333, 0.1667, 0.0737], ["N", 0.5, 0.5, 0.0737], ["N", 0.6667, 0.8333, 0.0737], ["N", 0.5, 0.0, 0.0737], ["N", 0.6667, 0.3333, 0.0737], ["N", 0.8333, 0.6667, 0.0737], ["N", 0.8333, 0.1667, 0.0737], ["Ga", 0.0, 0.5, 0.1182], ["Ga", 0.1667, 0.8333, 0.1182], ["Ga", 0.0, 0.0, 0.1182], ["Ga", 0.1667, 0.3333, 0.1182], ["Ga", 0.3333, 0.6667, 0.1182], ["Ga", 0.3333, 0.1667, 0.1182], ["Ga", 0.5, 0.5, 0.1182], ["Ga", 0.6667, 0.8333, 0.1182], ["Ga", 0.5, 0.0, 0.1182], ["Ga", 0.6667, 0.3333, 0.1182], ["Ga", 0.8333, 0.6667, 0.1182], ["Ga", 0.8333, 0.1667, 0.1182], ["N", 0.1667, 0.6667, 0.1327], ["N", 0.3333, 1.0, 0.1327], ["N", 0.1667, 0.1667, 0.1327], ["N", 0.3333, 0.5, 0.1327], ["N", 0.5, 0.8333, 0.1327], ["N", 0.5, 0.3333, 0.1327], ["N", 0.6667, 0.6667, 0.1327], ["N", 0.8333, 1.0, 0.1327], ["N", 0.6667, 0.1667, 0.1327], ["N", 0.8333, 0.5, 0.1327], ["N", 0.0, 0.8333, 0.1327], ["N", 1.0, 0.3333, 0.1327], ["Ga", 0.1667, 0.6667, 0.1773], ["Ga", 0.3333, 1.0, 0.1773], ["Ga", 0.1667, 0.1667, 0.1773], ["Ga", 0.3333, 0.5, 0.1773], ["Ga", 0.5, 0.8333, 0.1773], ["Ga", 0.5, 0.3333, 0.1773], ["Ga", 0.6667, 0.6667, 0.1773], ["Ga", 0.8333, 1.0, 0.1773], ["Ga", 0.6667, 0.1667, 0.1773], ["Ga", 0.8333, 0.5, 0.1773], ["Ga", 0.0, 0.8333, 0.1773], ["Ga", 1.0, 0.3333, 0.1773], ["N", 0.0, 0.5, 0.1918], ["N", 0.1667, 0.8333, 0.1918], ["N", 0.0, 0.0, 0.1918], ["N", 0.1667, 0.3333, 0.1918], ["N", 0.3333, 0.6667, 0.1918], ["N", 0.3333, 0.1667, 0.1918], ["N", 0.5, 0.5, 0.1918], ["N", 0.6667, 0.8333, 0.1918], ["N", 0.5, 0.0, 0.1918], ["N", 0.6667, 0.3333, 0.1918], ["N", 0.8333, 0.6667, 0.1918], ["N", 0.8333, 0.1667, 0.1918], ["Ga", 0.0, 0.5, 0.2364], ["Ga", 0.1667, 0.8333, 0.2364], ["Ga", 0.0, 0.0, 0.2364], ["Ga", 0.1667, 0.3333, 0.2364], ["Ga", 0.3333, 0.6667, 0.2364], ["Ga", 0.3333, 0.1667, 0.2364], ["Ga", 0.5, 0.5, 0.2364], ["Ga", 0.6667, 0.8333, 0.2364], ["Ga", 0.5, 0.0, 0.2364], ["Ga", 0.6667, 0.3333, 0.2364], ["Ga", 0.8333, 0.6667, 0.2364], ["Ga", 0.8333, 0.1667, 0.2364], ["N", 0.1667, 0.6667, 0.2509], ["N", 0.3333, 1.0, 0.2509], ["N", 0.1667, 0.1667, 0.2509], ["N", 0.3333, 0.5, 0.2509], ["N", 0.5, 0.8333, 0.2509], ["N", 0.5, 0.3333, 0.2509], ["N", 0.6667, 0.6667, 0.2509], ["N", 0.8333, 1.0, 0.2509], ["N", 0.6667, 0.1667, 0.2509], ["N", 0.8333, 0.5, 0.2509], ["N", 0.0, 0.8333, 0.2509], ["N", 1.0, 0.3333, 0.2509], ["H", 0.3333, 1.0, 0.2741], ["H", 0.1667, 0.1667, 0.2741], ["H", 0.3333, 0.5, 0.2741], ["H", 0.5, 0.8333, 0.2741], ["H", 0.6667, 0.6667, 0.2741], ["H", 0.6667, 0.1667, 0.2741], ["H", 0.8333, 0.5, 0.2741], ["H", 0.0, 0.8333, 0.2741], ["H", 1.0, 0.3333, 0.2741], ["O", 0.6016, 0.8102, 0.8585], ["Ti", 0.6074, 0.0331, 0.7536], ["Ti", 0.6848, 0.6543, 0.9344], ["O", 0.05, 0.7773, 0.8431], ["Ti", 0.1557, 0.0134, 0.7041], ["Nb", 0.4435, 0.1385, 0.8754], ["O", 0.9206, 0.9437, 0.8471], ["Ti", 0.3157, 0.0337, 0.7724], ["O", 0.358, 0.9492, 0.8944], ["O", 0.0562, 0.0201, 0.7996], ["O", 0.6422, 0.6244, 0.8239], ["Ti", 0.3293, 0.8455, 0.7068], ["O", 0.7548, 0.7949, 0.9044], ["O", 0.7875, 0.1132, 0.9604], ["O", 0.5262, 0.5136, 0.956], ["O", 0.6494, 0.7114, 0.7325], ["O", 0.4979, 0.8241, 0.9109], ["O", 0.4865, 0.6598, 0.7904], ["O", 0.492, 0.0677, 0.7771], ["O", 0.6997, 0.3269, 0.6792], ["Ti", 0.78, 0.9176, 0.874], ["O", 0.6649, 0.8148, 0.681], ["O", 0.8067, 0.8299, 0.7851], ["O", 0.0023, 0.4972, 0.6799], ["O", 0.9672, 0.8201, 0.7249], ["O", 0.1527, 0.3479, 0.6806], ["O", 0.3403, 0.6758, 0.681], ["O", 0.2692, 0.0712, 0.8544], ["O", 0.1578, 0.313, 0.9582], ["Nb", 0.6658, 0.9641, 0.9369], ["O", 0.0237, 0.348, 0.7266], ["O", 0.87, 0.4951, 0.7298], ["Nb", 0.0726, 0.524, 0.8786], ["O", 0.5876, 0.2646, 0.8493], ["O", 0.2293, 0.6876, 0.896], ["O", 0.8495, 0.0131, 0.7258], ["O", 0.8611, 0.1934, 0.6811], ["O", 0.7043, 0.9963, 0.7801], ["Ti", 0.4911, 0.6398, 0.8364], ["O", 0.224, 0.6719, 0.7832], ["Ti", 0.8217, 0.3241, 0.7041], ["O", 0.76, 0.0399, 0.8997], ["O", 0.236, 0.4124, 0.7852], ["O", 0.1439, 0.8309, 0.6815], ["O", 0.1373, 0.4009, 0.8845], ["O", 0.9284, 0.5218, 0.9022], ["O", 0.3997, 0.2934, 0.8945], ["O", 0.7718, 0.3126, 0.7984], ["O", 0.8306, 0.6595, 0.9576], ["O", 0.1315, 0.1439, 0.7263], ["Ti", 0.107, 0.6994, 0.8096], ["O", 0.2717, 0.9681, 0.7316], ["O", 0.3315, 0.559, 0.7298], ["Ti", 0.3176, 0.8003, 0.9351], ["O", 0.2831, 0.1249, 0.6785], ["O", 0.4933, 0.5292, 0.6806], ["Ti", 0.8078, 0.4597, 0.7709], ["O", 0.9881, 0.9972, 0.6806], ["Ti", 0.84, 0.5014, 0.9385], ["Ti", 0.8133, 0.8501, 0.7117], ["O", 0.9709, 0.503, 0.9611], ["Nb", 0.7317, 0.22, 0.8362], ["O", 0.0313, 0.0158, 0.9587], ["Nb", 0.8668, 0.0127, 0.8034], ["Ti", 0.2409, 0.3162, 0.8733], ["O", 0.5024, 0.9649, 0.9562], ["Ti", 0.6599, 0.6583, 0.7836], ["O", 0.0861, 0.5639, 0.8379], ["O", 0.7156, 0.2021, 0.7342], ["Ti", 0.314, 0.5845, 0.7714], ["O", 0.6729, 0.8182, 0.9595], ["O", 0.3953, 0.494, 0.8597], ["O", 0.2046, 0.8388, 0.9568], ["O", 0.157, 0.6666, 0.7198], ["O", 0.5373, 0.0289, 0.854], ["O", 0.6726, 0.508, 0.9133], ["O", 0.1332, 0.1701, 0.9002], ["Ti", 0.0068, 0.1841, 0.7087], ["O", 0.6756, 0.5057, 0.7709], ["Ti", 0.1633, 0.1708, 0.9407], ["Ti", 0.171, 0.2265, 0.7946], ["O", 0.3626, 0.7206, 0.8402], ["Ti", 0.5031, 0.6616, 0.7034], ["Ti", 0.1016, 0.9516, 0.8351], ["Ti", 0.9816, 0.6757, 0.7064], ["O", 0.6768, 0.3586, 0.9584], ["O", 0.8521, 0.6595, 0.6792], ["O", 0.869, 0.3334, 0.86], ["O", 0.3233, 0.674, 0.9585], ["O", 0.948, 0.6129, 0.7877], ["O", 0.5498, 0.2038, 0.9129], ["Nb", 0.4345, 0.8467, 0.8717], ["O", 0.3092, 0.1893, 0.7799], ["O", 0.7892, 0.0726, 0.8362], ["O", 0.2069, 0.9024, 0.8008], ["O", 0.3478, 0.2086, 0.9562], ["Ti", 0.5131, 0.3324, 0.9291], ["O", 0.9829, 0.1837, 0.7854], ["Ti", 0.157, 0.5031, 0.7048], ["O", 0.4378, 0.9596, 0.6781], ["O", 0.4725, 0.8699, 0.7325], ["O", 0.1805, 0.2462, 0.8359]]}, "definitions": "The barrier for holes is the channel's valence edge less the insulator's, and that for electrons is the insulator's conduction edge less the channel's. By our own rule, the glass's valence edge passes over one filled level for every 20 anions, which in oxides usually puts it 0.2 to 0.7 eV under the highest, and with nitrogen can put it further. Its conduction edge passes over up to as many empty levels that are spread over fewer than ten atoms.", "run_times": ["r²SCAN and HSE06 on the channel's crystal (4 atoms): 11 s on 16 vCPUs (Intel Xeon).", "melt, quench and vibrations of the glass with PET-MAD, 6 runs (93 atoms): 1,350 to 1,424 s each on 4 vCPUs (AMD EPYC).", "r²SCAN relaxation of the glass in the DFT code, 6 runs (93 atoms): 85 to 488 s each on 16 vCPUs (AMD EPYC, Intel Xeon).", "levels of the glass in the DFT code, once with HSE06 and twice with dielectric-dependent PBE0, 6 runs (93 atoms): 209 to 400 s each on 16 vCPUs (AMD EPYC, Intel Xeon).", "melt and quench of the insulator on the channel with PET-MAD, 10 runs (270 atoms): 705 to 1,493 s each on 16 vCPUs (AMD EPYC, Intel Xeon).", "r²SCAN relaxation of the stack in the DFT code, 10 runs (360 atoms): 375 to 621 s each on 16 vCPUs (AMD EPYC, Intel Xeon)."]}